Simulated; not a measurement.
{"formula": "Mg6PdSn", "space_group": "P4/mmm", "property": "plasma frequency and Fermi velocity", "method": {"name": "r²SCAN", "program": "The DFT code and BoltzTraP2 26.3.1", "known_error": "In our tests on 28 metals, its plasma frequencies missed the measured ones by 13% in the median and were mostly too high, most of all in the magnets Fe and FeSn, at 1.7 and 2.6 times the measured."}, "notes": ["BoltzTraP2 interpolated the bands from 126 irreducible k-points. The sums over the Fermi surface are at 300 K, without spin–orbit coupling. The plasma frequency is Drude's, unscreened. All electrons are taken to have one mean free path λ, which isn't calculated. Correlations that make electrons heavier are left out."], "structure": {"cell": {"a": 4.325, "c": 8.592}, "sites": [["Mg", "1a", 0, 0, 0], ["Mg", "1b", 0, 0, 0.5], ["Mg", "4i", 0, 0.5, 0.2306], ["Pd", "1c", 0.5, 0.5, 0], ["Sn", "1d", 0.5, 0.5, 0.5]], "relaxed_in": "r²SCAN", "starting_structure": "a calculated one from the Alexandria database"}, "values": {"plasma_frequency_eV": 5.85, "rms_fermi_velocity_1e5_m_per_s": 9.07, "resistivity_times_mean_free_path_1e-16_ohm_m2": 14.1, "lowest_plasma_frequency_eV": 5.73, "highest_plasma_frequency_eV": 6.07, "resistivity_times_mean_free_path_along_best_axis_1e-16_ohm_m2": 12.9, "resistivity_times_mean_free_path_along_worst_axis_1e-16_ohm_m2": 14.8}, "ground_state": {"method": "r²SCAN", "program": "dft", "energy_above_hull_meV_per_atom": 80, "magnetic_order": "none"}, "notes_on_the_results": {"notes": ["The plasma frequency is 5.73 eV in the ab plane and 6.07 along c, with a root mean square of 5.85. On their own k-mesh, these sums have 0.32 states per eV and atom at the Fermi level.", "The resistivity times λ is 14.8 × 10⁻¹⁶ Ω m² in the ab plane and 12.9 along c, with a harmonic mean of 14.1."]}, "run_times": {"this_property": ["r²SCAN single point with band energies, 2 runs (8 atoms, 294 k-points): 13 s (bands at 60 k-points) and 14 s (bands at 126 k-points) on 4 vCPUs (AMD EPYC).", "r²SCAN single point with band energies (8 atoms, 294 k-points, bands at 320 k-points): 7 s on 16 vCPUs (AMD EPYC).", "BoltzTraP2, band interpolation and Boltzmann transport, 2 runs (8 atoms, 6 bands): 15 s (60 irreducible k-points) and 17 s (126 irreducible k-points) on 4 vCPUs (AMD EPYC).", "Together these used 5.8 vCPU-minutes."]}}